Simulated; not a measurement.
{"material": "amorphous Hf₇₃Al₂₇ oxynitride with 40% N", "nominal_atomic_percent": {"Al": 10.57, "Hf": 28.58, "N": 24.34, "O": 36.51}, "how_its_cells_were_made": "The learned potential PET-MAD-S 1.6 cooled 6 melts of about 101 atoms (starting temperature 4400 to 4500 K) at 96 to 290 K/ps, with its pressure corrected to DFT's, to 45% of their starting temperature, and then to 300 K in a few ps. VASP, in r²SCAN+rVV10 without spin, then relaxed each glass's atoms and volume at 0 K. Springs kept the hot anions from pairing. So fast a quench leaves more disorder than a real glass has, and the composition may really crystallise or unmix.", "cells": 6, "density": {"method": "The volume that VASP's r²SCAN+rVV10 gave after the learned potential's quench.", "known_error": "It was 4% from the measured density (root mean square) in 45 oxide glasses and dense films.", "g_per_cm3": 8.52}, "thermal_conductivity": {"method": "Calculated by the harmonic theory of Allen and Feldman, in r²SCAN+rVV10 without spin, by our plane-wave PAW DFT code. That relaxed each cell's atoms again at its volume, to 0.003 eV/Å, and found its force constants by perturbation theory, at 500 eV and Γ. They were interpolated to 4×4×4 wavevectors, with the long-ranged forces of the Born charges. A mode's diffusivity sums its couplings to the others by the heat flux, and we gave that sum's delta function a Gaussian's standard deviation of 1.2 to 1.3 meV, which is four spacings of the lower half of the modes. The modes have Bose–Einstein statistics, and the structure is frozen at every temperature. Anharmonicity, the long free paths of sound waves, any electrons' heat and a film's interfaces are left out.", "known_error": "It usually reads low, and it failed its check on films. For about 55 bulk oxide glasses at room temperature, it gave a median 0.8 of the measured value, and 0.65 to 1.1 for eight in ten. About a quarter of those were measured as diffusivities, which we multiplied by our own heat capacities. For 19 oxide and nitride films the median was 0.8 too, but that range was 0.5 to 1.6, and it predicted the changes between one laboratory's films no better than assuming none. In–Zn and In–Ga–Zn oxides read 0.45 to 0.75, and no oxide of Hf or Zr could be checked. Other temperatures are nearly unchecked, and the cold values can be much lower still, as Si₃N₄'s was at 100 K.", "numerical_tests": "In tests on three to fourteen oxide cells each, other k-points, a higher cutoff or HSE06 moved the value at 300 K by under 2%. Twice the atoms moved Al₂O₃'s by 2%, and SiO₂'s by −1 ± 8%. VASP's force constants, with our own sum, agreed within 3% in two cells.", "cautions": ["Some of these results are doubtful; see the notes after them."], "at_300_k_w_per_m_k": 0.774, "its_standard_error_over_the_cells": 0.01, "by_cell_at_300_k_w_per_m_k": {"1": 0.744, "2": 0.8, "3": 0.814, "4": 0.723, "5": 0.775, "6": 0.786}, "thermal_diffusivity_at_300_k_mm2_per_s": 0.316, "by_temperature_w_per_m_k": {"100 K": 0.365, "150 K": 0.506, "200 K": 0.621, "250 K": 0.708, "300 K": 0.774, "400 K": 0.858, "500 K": 0.907, "600 K": 0.936}, "notes_on_the_results": {"cautions": ["In cell 5, some interpolated modes away from Γ are imaginary, and are left out."]}}, "minimum_thermal_conductivity": {"method": "Cahill and Pohl's formula, for comparison, with the speeds of sound from Voigt's averages of VASP's r²SCAN+rVV10 elastic constants. For those a learned potential proposed how the ions follow a strain.", "known_error": "For about 75 oxides and nitrides, the value at 300 K was a median 1.0 times the measured one, and 0.7 to 1.6 for eight in ten. Such cells' Young's moduli average about a fifth under the measured ones, so the speeds are probably a tenth low.", "longitudinal_and_transverse_speeds_km_per_s": [5.15, 2.72], "at_300_k_w_per_m_k": 0.98, "at_high_temperature_w_per_m_k": 1.1}, "thermodynamics": {"method": "Our harmonic sums over the same r²SCAN+rVV10 modes of our DFT code, at constant volume.", "known_error": "They weren't checked against measurements. They leave out anharmonicity, expansion, the glass transition and the configurational entropy.", "heat_capacity_j_per_g_k": {"100 K": 0.117, "150 K": 0.174, "200 K": 0.222, "250 K": 0.259, "300 K": 0.287, "400 K": 0.324, "500 K": 0.346, "600 K": 0.359}, "vibrational_entropy_at_300_k_j_per_k_and_mole_of_atoms": 19.0, "zero_point_energy_mev_per_atom": 73.3}, "vibrations": {"method": "Our sums over the same harmonic r²SCAN+rVV10 modes and Allen–Feldman diffusivities of our DFT code, with the cells pooled. A participation ratio is 1 where all atoms share a mode's energy equally.", "known_error": "They weren't checked against measurements. In four cells of various glasses, VASP's wavenumbers agreed within about 5 cm⁻¹ (root mean square). So small a cell describes the lowest band poorly, and overstates a localised mode's participation ratio.", "columns": ["per cent of the modes", "their mean diffusivity in mm²/s", "per cent of the conductivity at 300 K", "their mean participation ratio at Γ", "per cent of the infrared intensity at Γ, by the Born charges of every cell"], "by_wavenumber_per_cm": {"0 to 50": [1.6, 0.845, 5.8, 0.15, 0.1], "50 to 100": [7.7, 0.462, 15.3, 0.2, 0.8], "100 to 150": [10.1, 0.349, 14.9, 0.23, 1.3], "150 to 200": [8.2, 0.294, 9.8, 0.28, 2.3], "200 to 250": [6.9, 0.237, 6.5, 0.32, 5.8], "250 to 300": [5.7, 0.236, 5.1, 0.32, 7.8], "300 to 350": [6.2, 0.27, 5.9, 0.32, 9.4], "350 to 400": [6.5, 0.315, 6.9, 0.33, 10.5], "400 to 450": [6.8, 0.301, 6.4, 0.34, 10.3], "450 to 500": [6.4, 0.303, 5.6, 0.32, 10.8], "500 to 550": [6.6, 0.275, 4.8, 0.3, 9.7], "550 to 600": [5.7, 0.275, 3.8, 0.28, 9.6], "600 to 650": [4.5, 0.27, 2.6, 0.26, 6.7], "650 to 700": [4.1, 0.292, 2.3, 0.26, 4.3], "700 to 750": [4.1, 0.278, 2.0, 0.24, 3.6], "750 to 800": [3.9, 0.233, 1.4, 0.19, 2.7], "800 to 850": [3.0, 0.196, 0.8, 0.13, 2.1], "850 to 900": [1.4, 0.114, 0.2, 0.09, 1.1], "900 to 950": [0.6, 0.07, 0.0, 0.03, 1.1], "950 to 1000": [0.1, 0.074, 0.0, 0.03, 0.0]}}, "dielectric_response": {"method": "Perturbation theory in r²SCAN+rVV10 by our DFT code, on a shifted 2×2×2 mesh, with the ions' part from the harmonic modes at Γ. One soft mode can dominate that part in a cell, so these are medians over every cell.", "known_error": "These weren't themselves checked against measurements. In 356 oxide cells both constants were a median 2% above those of a method in VASP, whose static constant erred by about 25% against measured oxides. That one was 1.6 to 1.8 times too high for five of nine films with much La or Zr, and only 0.4 to 0.6 of the four highest measured constants, those of Nb₂O₅, SrTa₂O₆, LaLuO₃ and a bismuth borate.", "electronic_dielectric_constant": 5.2, "static_dielectric_constant": 22.4, "mean_born_charges_e": {"Al": 2.95, "Hf": 4.77, "N": -3.06, "O": -2.55}}, "notes_on_the_results": {"remarks": ["1 of the 6 melts showed Bragg peaks at first, and ended amorphous only when cooled again, faster."]}, "run_times": ["r²SCAN+rVV10 relaxation, perturbation theory with a field and Allen–Feldman sums in our DFT code, 6 runs (100 to 102 atoms): 626 to 894 s each on 16 vCPUs (AMD EPYC)."]}